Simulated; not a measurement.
{"formula": "Ti2CoIr2AgAl2", "space_group": "P-4m2", "property": "orbital make-up of the electronic states", "method": {"name": "r²SCAN, with Löwdin's projections of the states", "program": "our DFT code", "known_error": "In our tests on 61 crystals, our DFT code and VASP agreed within 0.05 eV on a centre and 1 point on a share nine times in ten, but another choice of orbitals often changes a share by 10 to 60% of itself, and typically moves a centre by 0.1 eV, or by 0.3 for an early metal's d and 0.7 for a metal's p."}, "notes": ["Our DFT code projects the states on free atoms' orbitals, made orthogonal by Löwdin's method, and our own script averages over energy, so counts and shares are approximate.", "A shell's centre is the mean energy of the middle 80% of its filled states, over all its element's atoms, and its marks are the means around their 10% and 90% points. Its count includes its share of the bonds, so a formally empty shell has one too.", "Energies are from the Fermi level, and states are counted down to −12 eV, or −17 for Ti 3d and Al 3p. A shell may have gaps between its marks, so its centre is a mean and needn't be a level. Weight in a distant band can pull a mark far out, and the centre too.", "Densities of states are of both spins, and are converged to about 5%, except beside narrow peaks and in dips. Those at the Fermi level are averaged over about 0.1 eV, so beside a steep edge they take in its tail.", "The rest of the states lies in shells that aren't named, such as most elements' outer s, or in no orbital, as between the atoms. Most metals' empty p shells aren't projected on, so their neighbours' counts and shares take in part of that weight.", "These states are calculated without spin–orbit coupling, which would split Ir 5d.", "The remaining notes are on the crystal's structure and ground state.", "r²SCAN puts the magnetic metals Cr, Fe and Co too low in energy beside many of their compounds, so one that has been made can seem unstable, most of all where that element is among its competing phases.", "r²SCAN can give a metal moments that are too large, or that the real one lacks, and can choose the wrong order."], "values": {"filled_shells": {"Ti 3d": {"electrons_per_atom": 2.9, "centre_eV": -2.63, "lower_mark_eV": -5.8, "upper_mark_eV": -0.4}, "Co 3d": {"electrons_per_atom": 7.8, "centre_eV": -2.51, "lower_mark_eV": -4.3, "upper_mark_eV": -1.3}, "Ir 5d": {"electrons_per_atom": 8.1, "centre_eV": -3.44, "lower_mark_eV": -5.4, "upper_mark_eV": -1.8}, "Ag 4d": {"electrons_per_atom": 9.7, "centre_eV": -6.07, "lower_mark_eV": -7.0, "upper_mark_eV": -4.0}, "Al 3p": {"electrons_per_atom": 2.6, "centre_eV": -3.92, "lower_mark_eV": -6.9, "upper_mark_eV": -0.9}}, "states_at_the_fermi_level_per_eV_per_atom": 0.56, "mean_states_per_eV_per_atom_in_ranges_from_the_fermi_level": {"−1.5 to 0 eV": 0.48, "−0.3 to 0 eV": 0.47, "0 to 0.3 eV": 0.59, "0 to 1.5 eV": 0.67}, "shares_at_the_fermi_level_percent": {"Ti 3d": 43, "Ir 5d": 18, "Al 3p": 17, "Co 3d": 9, "Ag 4d": 4, "the rest": 9}, "states_at_the_fermi_level_per_eV_per_atom_of_its_element": {"Ti 3d": 0.96, "Co 3d": 0.4, "Ir 5d": 0.41, "Ag 4d": 0.19, "Al 3p": 0.38}}, "structure": {"cell": {"a": 4.305, "c": 6.201}, "sites": [["Ti", "2g", 0, 0.5, 0.237], ["Co", "1a", 0, 0, 0], ["Ir", "1b", 0.5, 0.5, 0], ["Ir", "1d", 0, 0, 0.5], ["Ag", "1c", 0.5, 0.5, 0.5], ["Al", "2g", 0, 0.5, 0.7592]], "relaxed_in": "r²SCAN", "starting_structure": "a calculated one from the Open Quantum Materials Database"}, "ground_state": {"method": "r²SCAN", "program": "our DFT code", "energy_above_hull_meV_per_atom": 100, "magnetic_order": "antiferromagnetic"}, "notes_on_the_results": {"notes": ["Within 1.5 eV of the Fermi level the density of states, per eV and atom and averaged over about 0.1 eV, is highest (1.60) at the upper end of that range. Within 1.5 eV of the Fermi level it is lowest (0.070) at +0.60 eV."]}, "run_times": {"this_property": ["Our DFT code, r²SCAN single point with density of states (16 atoms, 6×6×6 k-mesh, 11×11×11 k-mesh for the density of states, spin-polarised): 2.6 min on 16 vCPUs (Intel Xeon)."]}}